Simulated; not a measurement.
{"formula": "BaCuP", "space_group": "P-6m2", "property": "piezoelectric response", "method": {"name": "r²SCAN, from the Berry phases and stresses of strained cells, the Born charges and the vibrations at Γ, at 0 K", "program": "dft", "known_error": "In our tests of r²SCAN on three crystals like wurtzite, d₃₃ was 2 to 20% from the measured one, and a soft crystal's coefficients, or those whose electrons' and atoms' parts largely cancel, can be much further off."}, "notes": ["The coefficients are the independent ones of one domain, in Voigt's notation, with x along a and y in the plane of a and b. e is for a held strain, and d for a free crystal. Both change sign in the inverted crystal."], "caution": "Some of these results are doubtful; see the notes after them.", "structure": {"cell": {"a": 4.176, "c": 4.614}, "sites": [["Ba", "1a", 0, 0, 0], ["Cu", "1d", "1/3", "2/3", 0.5], ["P", "1f", "2/3", "1/3", 0.5]], "relaxed_in": "r²SCAN", "starting_structure": "a calculated one from the Open Quantum Materials Database"}, "values": {"largest_longitudinal_e_C_per_m2": 0.28, "largest_longitudinal_d_pC_per_N": 3.0, "largest_shear_d_pC_per_N": 6.0, "size_of_hydrostatic_d_pC_per_N": 0.0, "largest_longitudinal_g_mV_m_per_N": 18.0, "largest_thickness_coupling_k2_percent": 0.4, "largest_shear_thickness_coupling_k2_percent": 1.0, "largest_clamped_film_e31f_C_per_m2": 0.36, "largest_harvesting_figure_GPa": 0.77, "e_C_per_m2": {"e22": -0.28}, "d_pC_per_N": {"d22": -3.0}, "elastic_constants_GPa": {"C11": 129, "C12": 36.7, "C13": 30.0, "C33": 121, "C44": 34.6}}, "ground_state": {"method": "r²SCAN", "program": "dft", "energy_above_hull_meV_per_atom": 0, "magnetic_order": "none"}, "notes_on_the_results": {"notes": ["Those differ slightly, which adds to the error of any difference between the runs, and can by itself fail a check.", "The longitudinal e is largest in size along the lattice's [1 −1 0], at −0.28 C/m². Of that, −0.13 comes from the electrons with the atoms held, and −0.15 from the atoms' shifts, to which the vibration at 234 cm⁻¹ (79% P and 20% Cu, by kinetic energy) gives −0.10.", "A plate's most nearly longitudinal thickness vibration has a coupling k² of up to 0.4%, with the plate's normal along the lattice's [1 −1 0]. Along it, the static permittivity with the cell held is 18.6, and the stiffness against stretching is 129 GPa. A shear thickness vibration's k² is up to 1.0%, with the normal along a. Its motion is along (x, y, z) = (0.00, 1.00, 0.00), with an e of 0.28 C/m² in size and a stiffness at zero field of 46.4 GPa. The static permittivity along that normal is 18.6.", "In a film that its substrate holds in the plane, the transverse coefficient e₃₁,f, which is the charge on its faces for a stretch in the plane, is up to 0.36 C/m² in size, with the film's normal along the lattice's [1 −1 0]. With that normal, e₃₁,f is +0.36 C/m² for a stretch along (x, y, z) = (0.50, 0.87, 0.00), against +0.06 for one across that. Of the +0.36, +0.16 comes from the electrons with the atoms held, and +0.20 from the atoms' shifts, to which the vibration at 234 cm⁻¹ (79% P and 20% Cu, by kinetic energy) gives +0.13. The harvesting figure e₃₁,f²/ε is up to 0.77 GPa, with the normal along the lattice's [1 −1 0], where the film's relative permittivity is 18.7.", "In size, the largest longitudinal d is 3.0 pC/N, along the lattice's [1 −1 0]. The largest voltage coefficient g of a plate with electrodes on its faces, which is d over the free crystal's permittivity, both along its normal, is 18.0 mV m/N, along the lattice's [1 −1 0]. The largest shear coefficient of any cut is 6.0 pC/N in size, with the field along a, and the shear in a plane that contains the field. The crystal isn't polar, so an equal pressure on all sides gives no polarisation.", "The remaining notes are on the crystal's structure and ground state.", "In r²SCAN, a gap as narrow as this crystal's is often half the real one, or less."]}, "run_times": {"this_property": ["r²SCAN DFPT Γ-point phonons, permittivity and Born charges with their ground state (3 atoms, 448 k-points, 3,150-point k-mesh for the density and further k-points of its own for the field's response): 63 s on 4 vCPUs (AMD EPYC).", "r²SCAN single point with Berry-phase polarisation, 3 runs (3 atoms, 1,210 k-points): 9 to 20 s each on 4 vCPUs (AMD EPYC), summing to 39 s.", "r²SCAN single point with Berry-phase polarisation, 2 runs (3 atoms, 1,210 k-points): 15 to 40 s each on 4 vCPUs (AMD EPYC).", "Together these used 10 vCPU-minutes."]}}